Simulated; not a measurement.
{"formula": "C19H16BrNO", "space_group": "P2_1", "property": "orbital make-up of the electronic states", "method": {"name": "r²SCAN+rVV10, with Löwdin's projections of the states", "program": "our DFT code", "known_error": "In our tests on 61 crystals, our DFT code and VASP agreed within 0.05 eV on a centre and 1 point on a share nine times in ten, but another choice of orbitals often changes a share by 10 to 60% of itself, and typically moves a centre by 0.1 eV, or by 0.3 for an early metal's d and 0.7 for a metal's p."}, "notes": ["Our DFT code projects the states on free atoms' orbitals, made orthogonal by Löwdin's method, and our own script averages over energy, so counts and shares are approximate.", "A shell's centre is the mean energy of the middle 80% of its filled states, over all its element's atoms, and its marks are the means around their 10% and 90% points. Its count includes its share of the bonds, so a formally empty shell has one too.", "Energies are from the valence-band top, and states are counted down to −12 eV. A shell may have gaps between its marks, so its centre is a mean and needn't be a level. Weight in a distant band can pull a mark far out, and the centre too.", "The shares of the highest filled and the lowest empty state are means over any states that are degenerate with them. Those within 0.3 eV can differ, since a flatter band nearby can outweigh that state.", "The rest of the states lies in shells that aren't named, such as most elements' outer s, or in no orbital, as between the atoms.", "These states are calculated without spin–orbit coupling, which would split Br 4p.", "The remaining notes are on the crystal's structure and ground state.", "In a crystal of molecules, the gap in r²SCAN+rVV10 was typically 35 to 45% narrower than by G₀W₀ in our tests."], "caution": "Some of these results are doubtful; see the notes after them.", "values": {"filled_shells": {"C 2p": {"electrons_per_atom": 2.8, "centre_eV": -5.05, "lower_mark_eV": -9.4, "upper_mark_eV": -1.2}, "H 1s": {"electrons_per_atom": 0.7, "centre_eV": -6.25, "lower_mark_eV": -10.1, "upper_mark_eV": -3.5}, "O 2p": {"electrons_per_atom": 4.6, "centre_eV": -4.31, "lower_mark_eV": -7.7, "upper_mark_eV": -1.5}, "N 2p": {"electrons_per_atom": 3.5, "centre_eV": -6.02, "lower_mark_eV": -10.0, "upper_mark_eV": -1.1}, "Br 4p": {"electrons_per_atom": 5.0, "centre_eV": -3.1, "lower_mark_eV": -6.2, "upper_mark_eV": -1.4}}, "shares_within_0.3_eV_of_the_valence_band_top_percent": {"C 2p": 97, "the rest": 1}, "shares_within_0.3_eV_of_the_conduction_band_bottom_percent": {"C 2p": 75, "O 2p": 18, "H 1s": 3, "the rest": 4}, "shares_of_the_highest_filled_state_percent": {"C 2p": 98, "the rest": 1}, "shares_of_the_lowest_empty_state_percent": {"C 2p": 75, "O 2p": 17, "H 1s": 4, "the rest": 4}}, "structure": {"cell": {"a": 5.467, "b": 16.219, "c": 8.433, "beta": 101.08}, "sites": [["C", "2a", 0.0164, 0.0022, 0.3245], ["C", "2a", 0.0235, 0.2976, 0.0953], ["C", "2a", 0.0224, 0.9536, 0.5956], ["C", "2a", 0.0874, 0.5, 0.5374], ["C", "2a", 0.0573, 0.2193, 0.7048], ["C", "2a", 0.1361, 0.1586, 0.8192], ["C", "2a", 0.2016, 0.7568, 0.9345], ["C", "2a", 0.1793, 0.2301, 0.5762], ["C", "2a", 0.2302, 0.9568, 0.316], ["C", "2a", 0.2507, 0.8791, 0.0646], ["C", "2a", 0.2381, 0.909, 0.5898], ["C", "2a", 0.282, 0.0324, 0.0625], ["C", "2a", 0.3403, 0.9539, 0.1632], ["C", "2a", 0.3435, 0.1098, 0.81], ["C", "2a", 0.3391, 0.9102, 0.4505], ["C", "2a", 0.3752, 0.8083, 0.0359], ["C", "2a", 0.3826, 0.1801, 0.5669], ["C", "2a", 0.4346, 0.0458, 0.9336], ["C", "2a", 0.4697, 0.1212, 0.6823], ["H", "2a", 0.0594, 0.4522, 0.297], ["H", "2a", 0.1007, 0.7579, 0.2847], ["H", "2a", 0.0737, 0.5392, 0.7773], ["H", "2a", 0.0352, 0.1512, 0.9164], ["H", "2a", 0.0848, 0.0344, 0.0061], ["H", "2a", 0.1296, 0.4133, 0.0155], ["H", "2a", 0.1152, 0.2761, 0.4843], ["H", "2a", 0.2353, 0.696, 0.8909], ["H", "2a", 0.2026, 0.2803, 0.1648], ["H", "2a", 0.2561, 0.5346, 0.5354], ["H", "2a", 0.3128, 0.0868, 0.1415], ["H", "2a", 0.3257, 0.873, 0.6936], ["H", "2a", 0.3696, 0.5833, 0.324], ["H", "2a", 0.5055, 0.8745, 0.4453], ["H", "2a", 0.4309, 0.2956, 0.9164], ["H", "2a", 0.5424, 0.9475, 0.1995], ["O", "2a", 0.3712, 0.5082, 0.0677], ["N", "2a", -0.0081, 0.3713, 0.0152], ["Br", "2a", 0.4559, 0.695, 0.6119]], "relaxed_in": "r²SCAN+rVV10", "starting_structure": "a measured one from the Crystallography Open Database"}, "ground_state": {"method": "r²SCAN+rVV10", "program": "our DFT code", "energy_above_hull_meV_per_atom": 218, "magnetic_order": "none"}, "notes_on_the_results": {"notes": ["What a shell has below the lowest energy that is counted, as in the 2s bands of N, O and F, is left out, so its count can be short. That limit may run through a band here, so the marks and centres of H 1s and N 2p may depend on it.", "The remaining notes are on the crystal's structure and ground state.", "Its volume ends 7% smaller than in the measured structure from which it began. The calculation leaves out thermal and zero-point expansion."]}, "run_times": {"this_property": ["Our DFT code, r²SCAN+rVV10 single point with density of states (76 atoms, 45 k-points, 308-point k-mesh for the density of states): 11 min on 16 vCPUs (Intel Xeon)."]}}